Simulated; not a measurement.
{"series": "decomposition of an adsorbed fragment, as the crystal changes (reaction: CH₂* → CH* + H*; face: (001)-2×1; cover of the other sites: none; site: neighbouring atoms of two dimers in one row, bridged)", "what_changes": "the crystal", "about": "These values are gathered from the members' own records, and the series may have further members that aren't given here. A pair of members is compared in the methods that have both. The methods disagree on it if two put it in opposite orders, each by more than any stated margin, and it's otherwise too close to tell if one is within that margin. Signs are counted likewise. A percentage is null where the mean size is within the margin. Agreement between methods doesn't show that they're right.", "quantities": [{"quantity": "the barrier from the lowest earlier minimum on the surface to the saddle, in eV", "methods_and_checks": ["Plane-wave PAW DFT on slabs in the DFT code, with no zero-point terms. A learned potential proposed the structures, r²SCAN+rVV10 converged them, and any other method is a single point on those. This sort of step missed our check against measurements. Against a barrier that we estimated from the measured lifetime of SiH₃ on Si(001) and an assumed prefactor, with zero-point terms added and the lowest of our mechanisms, r²SCAN+rVV10 was 0.34 eV too low (36% of its size). On the same structures the error was 0.34 eV (37%) in HSE06-D3(BJ), 0.53 eV (56%) in rev-vdW-DF2, 0.40 eV (43%) in RPBE. RPBE has no dispersion term, so can put a state that dispersion binds, as it does a large adsorbed molecule, far too high. The methods' agreement is therefore also counted without it."], "members": [{"member": "Ge, bridging neighbouring atoms of two dimers in one row (Ge and Ge)", "note": "Its own record lists a doubt.", "r²SCAN+rVV10": 2.76, "HSE06-D3(BJ)": 2.98, "rev-vdW-DF2": 2.65, "RPBE": 2.75}, {"member": "Si, bridging neighbouring atoms of two dimers in one row (Si and Si)", "note": "Its own record lists a doubt.", "r²SCAN+rVV10": 2.07, "HSE06-D3(BJ)": 2.25, "rev-vdW-DF2": 1.76, "RPBE": 1.85}], "agreement": {"margin": 0.03, "all methods but RPBE": {"on_each_member's_sign": {"agree": 2, "disagree": 0}, "on_each_pair's_order": {"agree": 1, "disagree": 0}}, "all methods": {"on_each_member's_sign": {"agree": 2, "disagree": 0}, "on_each_pair's_order": {"agree": 1, "disagree": 0}}, "HSE06-D3(BJ) against r²SCAN+rVV10": {"on_each_member's_sign": {"agree": 2, "disagree": 0}, "on_each_pair's_order": {"agree": 1, "disagree": 0}, "mean_difference": 0.2, "mean_absolute_difference_as_percent_of_the_mean_size": 8.3, "mean_absolute_difference_in_changes_between_members_as_percent_of_their_mean_size": 5.8}, "rev-vdW-DF2 against r²SCAN+rVV10": {"on_each_member's_sign": {"agree": 2, "disagree": 0}, "on_each_pair's_order": {"agree": 1, "disagree": 0}, "mean_difference": -0.21, "mean_absolute_difference_as_percent_of_the_mean_size": 8.7, "mean_absolute_difference_in_changes_between_members_as_percent_of_their_mean_size": 29.0}, "RPBE against r²SCAN+rVV10": {"on_each_member's_sign": {"agree": 2, "disagree": 0}, "on_each_pair's_order": {"agree": 1, "disagree": 0}, "mean_difference": -0.115, "mean_absolute_difference_as_percent_of_the_mean_size": 4.8, "mean_absolute_difference_in_changes_between_members_as_percent_of_their_mean_size": 30.4}}}, {"quantity": "the largest rise on the whole way from the reactants to the products, any desorption included, in eV", "methods_and_checks": ["Plane-wave PAW DFT on slabs in the DFT code, with no zero-point terms. A learned potential proposed the structures, r²SCAN+rVV10 converged them, and any other method is a single point on those. This sort of step missed our check against measurements. Against a barrier that we estimated from the measured lifetime of SiH₃ on Si(001) and an assumed prefactor, with zero-point terms added and the lowest of our mechanisms, r²SCAN+rVV10 was 0.34 eV too low (36% of its size). On the same structures the error was 0.34 eV (37%) in HSE06-D3(BJ), 0.53 eV (56%) in rev-vdW-DF2, 0.40 eV (43%) in RPBE. RPBE has no dispersion term, so can put a state that dispersion binds, as it does a large adsorbed molecule, far too high. The methods' agreement is therefore also counted without it."], "members": [{"member": "Ge, bridging neighbouring atoms of two dimers in one row (Ge and Ge)", "note": "Its own record lists a doubt.", "r²SCAN+rVV10": 2.76, "HSE06-D3(BJ)": 2.98, "rev-vdW-DF2": 2.65, "RPBE": 2.75}, {"member": "Si, bridging neighbouring atoms of two dimers in one row (Si and Si)", "note": "Its own record lists a doubt.", "r²SCAN+rVV10": 2.07, "HSE06-D3(BJ)": 2.25, "rev-vdW-DF2": 1.76, "RPBE": 1.85}], "agreement": {"margin": 0.03, "all methods but RPBE": {"on_each_member's_sign": {"agree": 2, "disagree": 0}, "on_each_pair's_order": {"agree": 1, "disagree": 0}}, "all methods": {"on_each_member's_sign": {"agree": 2, "disagree": 0}, "on_each_pair's_order": {"agree": 1, "disagree": 0}}, "HSE06-D3(BJ) against r²SCAN+rVV10": {"on_each_member's_sign": {"agree": 2, "disagree": 0}, "on_each_pair's_order": {"agree": 1, "disagree": 0}, "mean_difference": 0.2, "mean_absolute_difference_as_percent_of_the_mean_size": 8.3, "mean_absolute_difference_in_changes_between_members_as_percent_of_their_mean_size": 5.8}, "rev-vdW-DF2 against r²SCAN+rVV10": {"on_each_member's_sign": {"agree": 2, "disagree": 0}, "on_each_pair's_order": {"agree": 1, "disagree": 0}, "mean_difference": -0.21, "mean_absolute_difference_as_percent_of_the_mean_size": 8.7, "mean_absolute_difference_in_changes_between_members_as_percent_of_their_mean_size": 29.0}, "RPBE against r²SCAN+rVV10": {"on_each_member's_sign": {"agree": 2, "disagree": 0}, "on_each_pair's_order": {"agree": 1, "disagree": 0}, "mean_difference": -0.115, "mean_absolute_difference_as_percent_of_the_mean_size": 4.8, "mean_absolute_difference_in_changes_between_members_as_percent_of_their_mean_size": 30.4}}}, {"quantity": "the reaction energy, in eV", "methods_and_checks": ["Plane-wave PAW DFT on slabs in the DFT code, with no zero-point terms. A learned potential proposed the structures, r²SCAN+rVV10 converged them, and any other method is a single point on those. This sort of step missed our check against measurements. Against a barrier that we estimated from the measured lifetime of SiH₃ on Si(001) and an assumed prefactor, with zero-point terms added and the lowest of our mechanisms, r²SCAN+rVV10 was 0.34 eV too low (36% of its size). On the same structures the error was 0.34 eV (37%) in HSE06-D3(BJ), 0.53 eV (56%) in rev-vdW-DF2, 0.40 eV (43%) in RPBE. RPBE has no dispersion term, so can put a state that dispersion binds, as it does a large adsorbed molecule, far too high. The methods' agreement is therefore also counted without it."], "members": [{"member": "Ge, bridging neighbouring atoms of two dimers in one row (Ge and Ge)", "note": "Its own record lists a doubt.", "r²SCAN+rVV10": 0.67, "HSE06-D3(BJ)": 0.82, "rev-vdW-DF2": 0.72, "RPBE": 0.71}, {"member": "Si, bridging neighbouring atoms of two dimers in one row (Si and Si)", "note": "Its own record lists a doubt.", "r²SCAN+rVV10": -0.36, "HSE06-D3(BJ)": -0.3, "rev-vdW-DF2": -0.47, "RPBE": -0.35}], "agreement": {"margin": 0.03, "all methods but RPBE": {"on_each_member's_sign": {"agree": 2, "disagree": 0}, "on_each_pair's_order": {"agree": 1, "disagree": 0}}, "all methods": {"on_each_member's_sign": {"agree": 2, "disagree": 0}, "on_each_pair's_order": {"agree": 1, "disagree": 0}}, "HSE06-D3(BJ) against r²SCAN+rVV10": {"on_each_member's_sign": {"agree": 2, "disagree": 0}, "on_each_pair's_order": {"agree": 1, "disagree": 0}, "mean_difference": 0.105, "mean_absolute_difference_as_percent_of_the_mean_size": 20.4, "mean_absolute_difference_in_changes_between_members_as_percent_of_their_mean_size": 8.7}, "rev-vdW-DF2 against r²SCAN+rVV10": {"on_each_member's_sign": {"agree": 2, "disagree": 0}, "on_each_pair's_order": {"agree": 1, "disagree": 0}, "mean_difference": -0.03, "mean_absolute_difference_as_percent_of_the_mean_size": 15.5, "mean_absolute_difference_in_changes_between_members_as_percent_of_their_mean_size": 15.5}, "RPBE against r²SCAN+rVV10": {"on_each_member's_sign": {"agree": 2, "disagree": 0}, "on_each_pair's_order": {"agree": 1, "disagree": 0}, "mean_difference": 0.025, "mean_absolute_difference_as_percent_of_the_mean_size": 4.9, "mean_absolute_difference_in_changes_between_members_as_percent_of_their_mean_size": 2.9}}}]}